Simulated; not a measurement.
{"formula": "C11H18N2O3S2", "space_group": "P-1", "property": "relaxed structure and formation energy", "method": {"name": "r²SCAN+rVV10", "program": "dft", "known_error": "On molecular and organic crystals with hydrogen in our tests, none with a Hubbard U, it put 14 formation energies 0.1 eV per atom below their measured enthalpies, and made volumes 5% too small, on average. Its competing phases and elements may have used any of our builds. Put on one zero, their energies agreed within 0.13 meV per atom in nine of ten, but about one magnetic run in fifty ended in another state."}, "notes": ["The hull is built from a list of measured and predicted phases of these elements, in the same method. Most of those were relaxed by a learned potential and then loosely by DFT, which in a few left the potential's cell as it was.", "The formation energy leaves out zero-point energy, which matters with so much hydrogen, and in our tests those of compounds rich in N–H bonds lay 0.06 to 0.19 eV per atom below their measured enthalpies.", "The cohesive energy is relative to free atoms, and not to free molecules.", "An organic compound can lie far above the hull and still keep, since its bonds change only over high barriers.", "The groups are judged by their atoms' distances, and leave out bonds to metals.", "A label such as C1 counts that element's sites, in the structure's order.", "The formation energy is relative to graphite, H₂ molecules, O₂ molecules, N₂ molecules and orthorhombic S₈.", "Our list of phases has no other structure of this formula, so none was compared.", "In a crystal of molecules, the gap in r²SCAN+rVV10 was typically 35 to 45% narrower than by G₀W₀ in our tests."], "structure": {"cell": {"a": 7.904, "b": 8.159, "c": 11.186, "alpha": 88.56, "beta": 71.46, "gamma": 73.28}, "sites": [["C", "2i", 0.0485, 0.395, 0.3224], ["C", "2i", 0.0672, 0.3271, 0.1926], ["C", "2i", 0.1018, 0.579, 0.8479], ["C", "2i", 0.1539, 0.8968, 0.5974], ["C", "2i", 0.2253, 0.1574, 0.5748], ["C", "2i", 0.237, 0.7023, 0.5738], ["C", "2i", 0.2662, 0.6516, 0.7958], ["C", "2i", 0.3331, 0.1918, 0.9601], ["C", "2i", 0.3622, 0.623, 0.6535], ["C", "2i", 0.3644, 0.7445, 0.1283], ["C", "2i", 0.4548, 0.9412, 0.2438], ["H", "2i", 0.08, 0.19, 0.1921], ["H", "2i", 0.058, 0.5964, 0.9505], ["H", "2i", 0.1095, 0.5625, 0.4937], ["H", "2i", 0.1421, 0.4409, 0.8226], ["H", "2i", 0.1418, 0.1992, 0.5127], ["H", "2i", 0.1421, 0.2059, 0.672], ["H", "2i", 0.2194, 0.789, 0.8248], ["H", "2i", 0.2254, 0.8352, 0.1667], ["H", "2i", 0.3259, 0.6826, 0.4747], ["H", "2i", 0.3515, 0.1968, 0.5434], ["H", "2i", 0.3835, 0.7039, 0.0318], ["H", "2i", 0.3268, 0.9274, 0.311], ["H", "2i", 0.3706, 0.593, 0.8413], ["H", "2i", 0.4151, 0.4852, 0.6258], ["H", "2i", 0.3732, 0.6334, 0.1853], ["H", "2i", 0.4337, 0.0751, 0.2208], ["H", "2i", 0.4317, 0.0931, 0.7164], ["H", "2i", 0.4825, 0.673, 0.6273], ["O", "2i", 0.0105, 0.0262, 0.3653], ["O", "2i", 0.1594, 0.4668, 0.3383], ["O", "2i", 0.2897, 0.972, 0.5665], ["N", "2i", 0.0974, 0.6175, 0.579], ["N", "2i", 0.4979, 0.1702, 0.8691], ["S", "2i", 0.1829, 0.0867, 0.9534], ["S", "2i", 0.2888, 0.3442, 0.0856]], "relaxed_in": "r²SCAN+rVV10", "before_relaxation": {"source": "a measured one from the Crystallography Open Database", "space_group": "P-1", "cell": {"a": 7.943, "b": 8.426, "c": 11.299, "alpha": 89.7, "beta": 71.86, "gamma": 73.96}, "sites": [["C", "2i", 0.0436, 0.3942, 0.3233], ["C", "2i", 0.0606, 0.3275, 0.1948], ["C", "2i", 0.1078, 0.583, 0.8446], ["C", "2i", 0.1515, 0.8947, 0.6], ["C", "2i", 0.2217, 0.1488, 0.584], ["C", "2i", 0.2358, 0.7074, 0.5747], ["C", "2i", 0.2685, 0.6573, 0.7937], ["C", "2i", 0.3248, 0.1953, 0.9641], ["C", "2i", 0.3608, 0.6334, 0.6533], ["C", "2i", 0.3797, 0.7341, 0.1182], ["C", "2i", 0.4545, 0.9395, 0.2343], ["H", "2i", 0.0689, 0.2103, 0.1951], ["H", "2i", 0.0703, 0.5953, 0.9348], ["H", "2i", 0.1081, 0.574, 0.508], ["H", "2i", 0.1462, 0.4669, 0.8177], ["H", "2i", 0.1476, 0.1866, 0.5306], ["H", "2i", 0.151, 0.1873, 0.6698], ["H", "2i", 0.2232, 0.775, 0.8203], ["H", "2i", 0.2789, 0.7598, 0.1923], ["H", "2i", 0.315, 0.6916, 0.4882], ["H", "2i", 0.33, 0.1871, 0.5589], ["H", "2i", 0.3354, 0.7659, 0.051], ["H", "2i", 0.3426, 0.9309, 0.2918], ["H", "2i", 0.3626, 0.6072, 0.8319], ["H", "2i", 0.411, 0.5149, 0.6267], ["H", "2i", 0.4342, 0.6173, 0.1064], ["H", "2i", 0.4347, 0.0487, 0.2092], ["H", "2i", 0.4535, 0.0792, 0.7259], ["H", "2i", 0.4624, 0.6806, 0.632], ["O", "2i", 0.0105, 0.0336, 0.364], ["O", "2i", 0.1498, 0.4692, 0.3391], ["O", "2i", 0.2853, 0.9687, 0.5721], ["N", "2i", 0.0978, 0.622, 0.5791], ["N", "2i", 0.4874, 0.1782, 0.8752], ["S", "2i", 0.1782, 0.0902, 0.958], ["S", "2i", 0.2799, 0.3443, 0.0901]]}}, "values": {"formation_energy_eV_per_atom": -0.254, "energy_above_hull_meV_per_atom": 167, "cohesive_energy_eV_per_atom": 4.45, "band_gap_eV": 3.26, "gap_is_direct": true, "least_direct_gap_eV": 3.26, "density_g_per_cm3": 1.48, "volume_Å3_per_atom": 9.07, "magnetic_order": "none", "covalent_groups_of_non_metals_per_formula_unit": {"C11H18N2O3S2": 1}, "dimensions_of_bonding": 0, "is_polar": false, "nearest_neighbours_Å": {"H–N": 1.03, "C–H": 1.09, "C–O": 1.21, "C–N": 1.34, "C–S": 1.67}, "neighbours": {"C1": "1 O at 1.24 Å, 1 N at 1.35 Å (O–C–N 120°) and 1 C at 1.51 Å", "C2": "1 H at 1.09 Å, 2 C at 1.51 and 1.54 Å (C–C–C 112°) and 1 S at 1.82 Å", "C3, C7 and C9": "2 H at 1.09 to 1.10 Å (106 to 107° apart) and 2 C at 1.52 to 1.54 Å (C–C–C 113 to 116°)", "C4": "2 O at 1.21 and 1.33 Å (124° apart) and 1 C at 1.53 Å", "C5": "3 H at 1.09 Å and 1 O at 1.45 Å", "C6": "1 H at 1.09 Å, 1 N at 1.45 Å and 2 C at 1.53 and 1.54 Å", "C8": "1 N at 1.34 Å and 2 S at 1.67 and 1.78 Å", "C10 and C11": "3 H at 1.09 Å and 1 N at 1.46 Å", "H1, H2, H4, H5, H6, H7, H8, H9, H10, H11, H12, H13, H14, H15, H16, H17 and H18": "1 C at 1.09 to 1.10 Å", "H3": "1 N at 1.03 Å, facing 1 O at 1.80 Å (N–H···O 173°)", "O1 and O2": "1 C at 1.21 to 1.24 Å", "O3": "2 C at 1.33 and 1.45 Å (115° apart)", "N1": "1 H at 1.03 Å and 2 C at 1.35 and 1.45 Å (C–N–C 130°)", "N2": "3 C (1 at 1.34 and 2 at 1.46 Å)", "S1": "1 C at 1.67 Å", "S2": "2 C at 1.78 and 1.82 Å (101° apart)"}, "lowest_mixture_of_other_formulas": [{"formula": "C", "share_of_atoms": 0.278}, {"formula": "H2O", "space_group": "R-3", "share_of_atoms": 0.25, "formation_energy_eV_per_atom": -1.067, "structure_is_from": "the Materials Project"}, {"formula": "(NH4)2S", "space_group": "Fm-3m", "share_of_atoms": 0.229, "formation_energy_eV_per_atom": -0.377, "structure_is_from": "OQMD"}, {"formula": "CH4", "space_group": "I-43m", "share_of_atoms": 0.139, "formation_energy_eV_per_atom": -0.258, "structure_is_from": "the Materials Project"}, {"formula": "(NH4)2S5", "space_group": "P2_1/c", "share_of_atoms": 0.104, "formation_energy_eV_per_atom": -0.3, "structure_is_from": "the Materials Project"}], "energy_above_that_mixture_meV_per_atom": 167}, "measured": ["Measured at 150 K: a = 7.943 Å, b = 8.426 Å, c = 11.299 Å, α = 89.70°, β = 71.86° and γ = 73.96° (Gruber et al., New J. Chem., 2014; COD 7054443). The relaxed volume is 5.0% smaller. In the measured cell, the relaxed fractional coordinates put every atom but H within 0.15 Å of its measured place, and every H within 0.87 Å. A measured place of H is often rough, above all where it was found with X-rays, which hardly see H and put it too near the atom that it is bonded to."], "notes_on_the_results": {"notes": ["DFT reaches this structure both by itself and after a learned potential has taken the relaxation's first steps. No distortion of lower symmetry was looked for, except any that an order of spins or orbitals brings, so the crystal may be unstable against one.", "Its volume ends 5% smaller than in the measured structure from which it began. The calculation leaves out thermal and zero-point expansion.", "The strongest bonds, judged by their lengths, form separate C₁₁H₁₈O₃N₂S₂ groups, and the shortest contact between those is H–O at 1.80 Å. Between atoms other than H it is O–N at 2.83 Å.", "No moments survive from a start with parallel spins.", "The band gap is direct, at the zone-boundary point k = (0, 0.5, −0.5). The valence bands are as high at the zone-boundary point k = (0, 0.5, 0), to within 0.01 eV. Here k is in the reciprocal axes of the conventional cell."]}, "run_times": {"relaxation_and_ground_state": ["The learned potential PET-MAD, first guess at the structure, which DFT may not use (72 atoms): 52 s on 4 vCPUs (Intel Xeon).", "r²SCAN+rVV10 single point, 2 runs (72 atoms, 18 k-points, spin-polarised): 15 to 19 s each on 16 vCPUs (AMD EPYC).", "r²SCAN+rVV10 relaxation, 5 runs (72 atoms): from 11 s (18 k-points, 2 steps) to 62 s (18 k-points, 20 steps) on 16 vCPUs (AMD EPYC), summing to 2.5 min.", "r²SCAN+rVV10 single point with band energies, 2 runs (72 atoms, 18 k-points): 20 s (bands at 45 k-points) and 40 s (bands at 96 k-points) on 16 vCPUs (AMD EPYC).", "Together these used 68 vCPU-minutes."]}}